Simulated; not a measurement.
{"formula": "Sr2YMn2GaO7", "space_group": "Ima2", "property": "orbital make-up of the electronic states", "method": {"name": "r²SCAN+U (U = 1.7 eV on Mn), with Löwdin's projections of the states", "program": "our DFT code", "known_error": "In our tests on eleven compounds of Cr to Ni, VASP's U, which acts on other orbitals than our DFT code's, gave the d states 1 to 9 points more of the valence edge, in one made the lowest empty state another band's, and moved the d states' centre up by up to 0.4 eV and the anion's p down by up to 0.6 in the five where those were compared, while another choice of orbitals often changes a share by 10 to 60% of itself."}, "notes": ["Our DFT code projects the states on free atoms' orbitals, made orthogonal by Löwdin's method, and our own script averages over energy, so counts and shares are approximate.", "A shell's centre is the mean energy of the middle 80% of its filled states, over all its element's atoms, and its marks are the means around their 10% and 90% points. Its count includes its share of the bonds, so a formally empty shell has one too.", "What a shell has below the lowest energy that is counted, as in the 2s bands of N, O and F, is left out, so its count can be short.", "Energies are from the valence-band top, and states are counted down to −12 eV, or −17 for Ga 4s. A shell may have gaps between its marks, so its centre is a mean and needn't be a level. Weight in a distant band can pull a mark far out, and the centre too.", "The U lowers the filled states of the shell that it acts on and raises the empty ones, so these figures depend on its size.", "The shares of the highest filled and the lowest empty state are means over any states that are degenerate with them. Those within 0.3 eV can differ, since a flatter band nearby can outweigh that state.", "The empty d shell of Sr is projected on for the shares, and not for the counts.", "The d shells of Sr and Y are wide enough to take in part of the neighbours' states, so their weight in the filled states can be too high.", "The remaining notes are on the crystal's structure and ground state.", "In our tests on oxides of divalent Mn or Ni, the gap in r²SCAN with a U was mostly too narrow, by up to 1.8 eV.", "r²SCAN+U can choose the wrong magnetic order, or give one to a crystal that really has none."], "caution": "Some of these results are doubtful; see the notes after them.", "values": {"filled_shells": {"Y 4d": {"electrons_per_atom": 1.3, "centre_eV": -4.19, "lower_mark_eV": -5.7, "upper_mark_eV": -2.3}, "Mn 3d": {"electrons_per_atom": 5.2, "centre_eV": -3.2, "lower_mark_eV": -5.4, "upper_mark_eV": -0.9}, "Ga 4s": {"electrons_per_atom": 0.5, "centre_eV": -7.87, "lower_mark_eV": -8.8, "upper_mark_eV": -6.1}, "Ga 4p": {"electrons_per_atom": 0.8, "centre_eV": -5.53, "lower_mark_eV": -6.6, "upper_mark_eV": -4.0}, "O 2p": {"electrons_per_atom": 5.2, "centre_eV": -4.04, "lower_mark_eV": -5.9, "upper_mark_eV": -2.3}}, "shares_within_0.3_eV_of_the_valence_band_top_percent": {"Mn 3d": 54, "O 2p": 38, "Y 4d": 2, "the rest": 6}, "shares_within_0.3_eV_of_the_conduction_band_bottom_percent": {"Ga 4s": 13, "O 2p": 12, "Mn 3d": 7, "Y 4d": 4, "Sr 4d": 2, "Ga 4p": 1, "the rest": 61}, "shares_of_the_highest_filled_state_percent": {"Mn 3d": 52, "O 2p": 42, "Y 4d": 1, "the rest": 4}, "shares_of_the_lowest_empty_state_percent": {"Ga 4s": 12, "O 2p": 10, "Mn 3d": 6, "Y 4d": 2, "Sr 4d": 1, "the rest": 70}}, "structure": {"cell": {"a": 22.197, "b": 5.823, "c": 5.645}, "sites": [["Sr", "8c", 0.1531, 0.0283, 0], ["Y", "4a", 0, 0, 0.0041], ["Mn", "8c", 0.0808, 0.5039, 0.01], ["Ga", "4b", 0.25, 0.5764, 0.9761], ["O", "4b", 0.25, 0.6449, 0.6474], ["O", "8c", 0.0638, 0.2083, 0.2234], ["O", "8c", 0.0701, 0.7014, 0.3095], ["O", "8c", 0.1774, 0.0578, 0.5368]], "relaxed_in": "r²SCAN+U (U = 1.7 eV on Mn)", "starting_structure": "a calculated one from the Materials Project"}, "ground_state": {"method": "r²SCAN+U", "program": "our DFT code", "energy_above_hull_meV_per_atom": 43, "magnetic_order": "antiferromagnetic"}, "notes_on_the_results": {"notes": ["The rest of the states lies in shells that aren't named, such as most elements' outer s, or in no orbital, as between the atoms. At the conduction-band bottom it is so large that the named shells are a poor description. Most metals' empty p shells aren't projected on, so their neighbours' counts and shares take in part of that weight."]}, "run_times": {"this_property": ["Our DFT code, r²SCAN+U single point with density of states, 2 runs (52 atoms, 75 k-points, 300-point k-mesh for the density of states, spin-polarised): 15 to 16 min each on 16 vCPUs (AMD EPYC).", "Of these, the runs added for the analysis of the shells (methods run: r²SCAN+U) used 4.0 vCPU-hours.", "Of these, the runs added for the analysis of the band edges (methods run: r²SCAN+U) used 4.1 vCPU-hours.", "A calculation may also rest on runs that weren't added for it."]}}